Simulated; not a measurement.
{"formula": "Ta2NiSi", "space_group": "Amm2", "property": "optical response and colour of a metal", "method": {"name": "r²SCAN", "program": "dft", "known_error": "In our tests on 21 metals, its reflectance near 633 nm missed the measured one by 4 percentage points in the median, but by 19 to 28 in copper, TiN and AuAl₂, and in an earlier test by 38 in VN."}, "notes": ["The spectrum is that of independent particles, without local fields or spin–orbit coupling. The free electrons' damping isn't calculated, but taken as 0.1 eV. The transitions between bands are smeared by 0.1 eV, and their lifetimes, which would smooth peaks and dips, are left out.", "A reflectance is a flat surface's at normal incidence, and the colour is that of its mirror reflection in daylight. They and ε are means over polarisations. The film is free-standing and has that mean ε, and the sunlight is AM1.5G. The sphere is far smaller than the wavelength, and a value for a range is a mean over photon energy.", "The lowest plasmon is taken as the first energy at which ε₁ rises through zero with an ε₂ under 2, or under 5 if that zero is sharp. The strongest peak of energy loss can lie far higher. Over 8 eV ε₁ often grazes zero, so the plasmon can be many eV wide, and another zero could have counted. Its energy hasn't been tested against measurement."], "structure": {"cell": {"a": 3.585, "b": 3.418, "c": 9.61}, "sites": [["Ta", "2a", 0, 0, 0], ["Ta", "2b", 0.5, 0, 0.3115], ["Ni", "2a", 0, 0, 0.729], ["Si", "2b", 0.5, 0, 0.5878]], "relaxed_in": "r²SCAN", "starting_structure": "a calculated one from the Alexandria database"}, "values": {"unscreened_plasma_energy_of_free_electrons_eV": 3.88, "least_unscreened_plasma_energy_over_polarisations_eV": 3.36, "polarisation_of_plasmon_and_onset": "along a", "lowest_plasmon_eV": 19.87, "interband_onset_eV": null, "reflectance_percent": {"450 nm": 45, "550 nm": 47, "633 nm": 51, "650 nm": 51}, "permittivity_at_633_nm": {"ε1": 4.0, "ε2": 20}, "interband_ε2": {"0.5 eV": 63, "0.75 eV": 46, "1 eV": 31, "1.25 eV": 27, "1.5 eV": 23, "2 eV": 19, "3 eV": 16, "5 eV": 12}, "colour_CIELAB": {"L*": 75, "a*": 1, "b*": 3, "C*": 3}, "sunlight_absorbed_by_an_opaque_piece_percent": 45, "daylight_through_a_10_nm_film_percent": 25, "width_of_hyperbolic_range_eV": 0.0, "absorption_of_a_small_sphere_in_water_um2_per_um3": {"400 to 700 nm": 13, "700 to 1350 nm": 5.5}, "mean_interband_ε2_from_800_to_2500_nm": 37}, "ground_state": {"method": "r²SCAN", "program": "dft", "energy_above_hull_meV_per_atom": 87, "magnetic_order": "none"}, "notes_on_the_results": {"notes": ["The free electrons' plasma energy is 3.88 eV (4.4 along a, 3.9 along b and 3.4 along c). The plasmon is given for light polarised along a, where the crystal conducts best. That polarisation's ε₁ first rises through zero at 1.47 eV, but with an ε₂ of 14 that is too damped to count as a plasmon. The lowest zero that is sharp, or has little loss, is the plasmon at 19.87 eV.", "Up to 8 eV, the mean ε₂ of the transitions between bands has a local peak of 63 at 0.5 eV. For light polarised along a, the ε₂ of the transitions between bands is already over 1 at 0.3 eV, the lowest energy that is looked at, so no onset is given. A clear window, in which it stays under 1 just above the plasmon, is looked for only where the plasmon lies under 5 eV.", "At 633 nm, depending on the polarisation, it reflects 50% along a, 54% along b and 48% along c, a contrast of 6 points.", "The absorption of a small sphere of it in water has no strong, clear peak between 0.5 and 5 eV, but rises to 42 μm² per μm³ by 5 eV. The sphere's plasmon needs ε₁ near −3.5 and a small ε₂.", "From 4.27 eV to 6.50 eV, ε₁ is negative for one polarisation and positive for another, and that is the widest of several such stretches. But to count as hyperbolic it has to be larger in size than ε₂ in both, and no such range is 0.05 eV wide. Within that stretch it comes nearest at 6.08 eV, where ε is −1.9 + 10i along a, 0.69 + 10i along b and 1.7 + 10i along c."]}, "run_times": {"this_property": ["r²SCAN single point with independent-particle optics (4 atoms, 972 k-points, 59 bands, k·p interpolation between the k-points): 70 s on 4 vCPUs (Intel Xeon)."]}}